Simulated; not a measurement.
{"formula": "K4Ru2OCl10", "space_group": "I4/mmm", "property": "point defect", "of": {"defect": "C on O's site"}, "method": {"name": "r²SCAN+rVV10 supercell at one k-point, searched from several starting structures in PBEsol, corrected for its size, and set against HSE06's band edges", "program": "VASP 6.6.1, with our DFT code for the band edges and the permittivity, and pydefect 0.10.1 for the correction", "known_error": "Twenty-four acceptors' levels were 0.26 eV from measured ones on average, and mostly too deep; formation energies were 0.5 eV off for Schottky and Frenkel pairs, nearly all in halides, and a like calculation of neutral oxygen vacancies was 0.8 eV off."}, "notes": ["Charges from 0 to −2 were calculated, in a supercell of 51 atoms whose images lie 9.8 Å apart. There, at one mean-value k-point, away from Γ, VASP relaxed seven defect structures with PBEsol, and then, with r²SCAN+rVV10, the best at each charge that the defect held. A relaxation stops, often at its first step in the second functional, once it is predicted to gain under 4 meV more in the first or 8 meV in the second, and that gain is counted. One that runs out of steps may have up to 50 meV left. The size correction (after Kumagai and Oba) uses a static permittivity of 6.5 to 8.0 by axis.", "Each charge's spin was chosen at a k-point that splits degenerate levels, and in PBEsol unless another came close there, so a higher one may be the true one. Only the nearest neighbours are listed, so longer bonds may be left out."], "caution": "Some of these results are doubtful; see the notes after them.", "values": {"stable_charges": null, "transition_levels": null, "formation_energy_with_fermi_level_at_valence_band_top_eV": null, "formation_energy_with_fermi_level_in_mid_gap_eV": null}, "structure": {"cell": {"a": 7.055, "c": 16.827}, "sites": [["K", "4c", 0, 0.5, 0], ["K", "4d", 0, 0.5, 0.25], ["Ru", "4e", 0, 0, 0.1059], ["O", "2a", 0, 0, 0], ["Cl", "4e", 0, 0, 0.2436], ["Cl", "16m", 0.2381, 0.2381, 0.114]], "relaxed_in": "r²SCAN+rVV10", "starting_structure": "a calculated one from the Materials Project"}, "ground_state": {"method": "r²SCAN+rVV10", "program": "our DFT code", "energy_above_hull_meV_per_atom": 0, "magnetic_order": "none"}, "notes_on_the_results": {"notes": ["The band edges are HSE06's, by our DFT code, 1.6 eV apart. Aligned by the mean electrostatic potential, HSE06's valence-band top lies 0.77 eV below r²SCAN+rVV10's, and its conduction-band bottom 0.08 eV above r²SCAN+rVV10's, whose gap is 0.72 eV with the supercell's settings. Unless it is said below, a deep level stays put while those edges move, so its depth changes by that edge's shift.", "The defect's levels aren't settled, since at a charge of −1 a run didn't finish or didn't settle.", "The study goes on without counting those runs of the defect, so none of the numbers below is settled. That leaves no calculated state at a charge of −1, though one there may be stable. It may lie far lower, so any formation energy below may be far too high, and any charge beyond those that were calculated is a guess. The states that are counted give no level in the gap.", "At a charge of 0, with two unpaired electrons and 69% of the atoms' spin on two Ru, it has 2 Ru at 1.78 Å, where O had 2 Ru at 1.78 Å.", "Formation energy, not settled: 1.96 eV with the Fermi level in mid-gap (1.96 eV at the valence-band top and 1.96 eV at the conduction-band bottom), with chemical potentials, counted from the elements at 0 K, of −0.52 eV for C and −1.82 eV for O, in equilibrium with solid KCl from the Materials Project, solid RuO₂ from the Materials Project, solid CO₂ from the Materials Project and solid K₃Ru₂Cl₉ (structure by analogy). By these energies the crystal can't form from Cl₂ and O₂ at 1000 K and 1 bar (−1.20 eV for Cl and −1.10 eV for O), so the growth that needs the least of those gases is taken, whether or not it is the best.", "No run was made at a positive charge, since the search stops where PBEsol shows no level of the defect's own for more holes, so such a state isn't ruled out.", "The remaining notes are on the crystal's structure and ground state.", "At its size, the gap in r²SCAN+rVV10 is typically 20 to 40% too narrow, by our tests, and can be under half the real one."]}, "run_times": {"this_property": ["Our DFT code, r²SCAN single point, 2 runs (17 atoms): 10 s (32 k-points) and 21 s (147 k-points) on 4 vCPUs (AMD EPYC).", "Our DFT code, r²SCAN single point with band energies (17 atoms, 75 k-points, bands at 36 k-points): 9 s on 16 vCPUs (AMD EPYC).", "Our DFT code, r²SCAN single point with band energies (17 atoms, 75 k-points, bands at 14 k-points): 19 s on 4 vCPUs (AMD EPYC).", "Our DFT code, HSE06 single point with band energies (17 atoms, 32 k-points, bands at 1 k-point): 99 s on 16 vCPUs (AMD EPYC).", "Our DFT code, r²SCAN single point with band energies (17 atoms, 75 k-points, bands at 4 k-points): 17 s on 4 vCPUs (Intel Xeon).", "Our DFT code, r²SCAN DFPT Γ-point phonons, permittivity and Born charges with their ground state (17 atoms, 147 k-points, further k-points of its own for the field's response): 84 s on 16 vCPUs (AMD EPYC).", "pydefect, finite-size charge corrections, 5 runs: 2 to 4 s each on 4 vCPUs (AMD EPYC), summing to 14 s.", "Its runs, timed or not, include those on the perfect crystal, and any on an element, but not those behind its hull of competing phases."]}}